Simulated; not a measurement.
{"what": "The least recoil energy that knocks Hf off a surface, as in sputtering and in the ion step of plasma atomic layer etching", "surface": "bare monoclinic HfO₂(-111), then modified (O replaced by 2 Cl: 9 in the cell, or 6.9 per nm²)", "kick": "It's given to the Hf atom, and not to the ligands that hang on it, along the outward normal.", "series": "Other records change the material, its ending, the modifier, its coverage, the kicked atoms or the angle.", "method": "Born–Oppenheimer molecular dynamics in plane-wave PAW DFT, with r²SCAN in VASP, a cutoff of 400 eV and no dipole correction. It has Γ alone, Gaussian smearing of 0.08 eV, whose free energy it follows, and the PAW files Cl, Hf_pv and O.", "search": "The kicked atoms are given one common velocity, and the rest start still, at 0 K. Velocity Verlet moves them on VASP's forces, with no thermostat and a time step that keeps each move under about 0.1 Å. As bonds stretch, the electrons are solved again from spin-polarised starts, and a lower state is taken. A trial near the threshold then goes back to about where that state became the lower. The energy that it still gains is added to the outward motion of the kicked atoms and their ligands. A trial ends once the leading atom has turned back, or has come clear, with whatever it carries, by 2.5 Å more than the covalent radii's sum and at least 4 Å, or by 0.8 Å less once it's over the whole slab and pulled by under 0.2 eV/Å. One that does neither in 1.6 ps or 700 steps, or that nears the slab's next image, counts as not leaving. One that is clear counts as leaving if it has energy to spare. That is its kinetic energy along the normal, less the binding that remains and the numerical drift of the total energy, of which a hot molecule, or one with atoms that weren't kicked, is charged only its rise's share. The binding comes from the slab and the fragment calculated apart, each neutral and as it stands. Kicks are tried until one that takes it off and one that doesn't lie within 6%. That assumes that a stronger kick never does less, which can fail where the atom runs into others or can take them with it. Where that seemed likely, a weaker kick was tried too.", "limits": "This is one site and one direction, and counts only the first flight. What leaves is taken to be neutral, and the electrons stay in their lowest state that was found. Their total spin is free to change, which a real flight may be too quick for, and would then cost more. There are no vibrations, which would spread the threshold, and no spin–orbit coupling, which would lower it for a heavy open-shell atom. It isn't the ion energy at which sputtering begins, since an ion passes on only part of its energy, and that has to be turned outwards.", "check_against_measurements": "Three thresholds in r²SCAN were checked against electron-beam damage. A threshold's largest part is the energy to free an atom, which was checked by 24 elements' cohesive energies, without zero-point or spin–orbit terms. In r²SCAN those are a mean of 0.36 eV (6%) off, and the differences between elements 0.51 eV (25%), of which 94% have the right sign. The three thresholds meet the marks that were set beforehand, and those differences miss theirs, of 20%. Neither check has a surface of this sort, so it's unchecked.", "slab": "Hf₃₆Cl₁₈O₆₃, over 131 Å². The slab was cut from the bulk crystal, with 3 trilayers, of which the lowest is held. Its back is bare and relaxed. The modified layer is the lowest, in r²SCAN+rVV10 in our DFT code, of those that learned potentials proposed after 28,931 trial structures. A plasma leaves a layer that is less ordered, and often thicker. Its lattice is r²SCAN+rVV10's, from our DFT code. Its free atoms were relaxed in r²SCAN in VASP, to a largest force of 0.03 eV/Å.", "threshold_in_r²SCAN": {"between_eV": [7.62, 8.036], "found": "where the spare energy vanishes, by interpolation", "the_Hf_leaves_just_above_it_as": "HfCl₃"}, "doubts": ["Some of these results are doubtful; see the notes after them."], "the_kicked_atoms": {"about": "In r²SCAN, before the kick. Bonds are judged by distance, up to 1.25 times the covalent radii's sum, but none is counted between a compound's cations, and only one for an H on a non-metal. Bader's charges scatter by about 0.1 e between like atoms.", "kicked_mass_Da": 178.5, "depth_of_the_Hf_under_the_highest_atom_Å": 1.62, "bonds_to_the_rest_Å": {"Hf–Cl": [2.3, 2.3, 2.32, 2.61, 2.66, 2.73]}, "in_the_way": "Going straight, a kicked Hf would pass 1.94 Å from Cl 112. They're 2.30 Å apart at rest, and their covalent radii sum to 2.77. That atom is carried off too.", "Bader_charges_e": {"the_kicked_Hf": 2.35, "mean_of_the_atoms_that_hold_it": {"Cl": -0.62}}, "the_slab's_gap_on_these_k_points_eV": 3.83}, "frozen_removal_energy": {"about": "The energy to take the kicked atoms far away with every atom frozen, theirs and the slab's, as single points on the r²SCAN structure. The slab and the free atoms are each neutral, and each the lowest that a few starting spins led to. The other methods start from r²SCAN's electronic states, and only rVV10 has long-range dispersion. Nothing relaxes, so it's more than a desorption energy.", "eV": {"r²SCAN": 20.96, "r²SCAN+rVV10": 21.18, "PBEsol": 20.98, "RPBE": 19.15, "HSE06": 20.96}, "the_methods": "agree that it costs energy", "spread_eV": 2.03, "spread_%_of_r²SCAN's": 9.7, "moments_in_r²SCAN_μB": {"free Hf": 2, "the slab that is left": 4.0}}, "trials_in_r²SCAN": [{"kick_eV": 7.225, "outcome": "HfCl₃ comes clear, but would fall back", "after_fs": 302, "steps_calculated": 102, "highest_rise_of_its_centre_with_any_ligands_still_near_it_Å": 3.47, "binding_that_remains_eV": 1.11, "spare_eV": -0.48, "drift_of_the_total_energy_%_of_the_kick": 3.3}, {"kick_eV": 7.62, "outcome": "HfCl₃ comes clear, but would fall back", "after_fs": 272, "steps_calculated": 92, "highest_rise_of_its_centre_with_any_ligands_still_near_it_Å": 3.49, "kinetic_energy_along_the_normal_eV": 1.22, "binding_that_remains_eV": 2.07, "spare_eV": -0.95, "drift_of_the_total_energy_%_of_the_kick": 3.0}, {"kick_eV": 8.036, "outcome": "HfCl₃ leaves", "after_fs": 236, "steps_calculated": 80, "highest_rise_of_its_centre_with_any_ligands_still_near_it_Å": 3.36, "kinetic_energy_along_the_normal_eV": 2.03, "binding_that_remains_eV": 1.02, "spare_eV": 0.95, "gained_by_changes_of_spin_state_eV": 0.01, "drift_of_the_total_energy_%_of_the_kick": 1.8}, {"kick_eV": 10.67, "outcome": "HfCl₃ leaves", "after_fs": 184, "steps_calculated": 71, "highest_rise_of_its_centre_with_any_ligands_still_near_it_Å": 3.38, "kinetic_energy_along_the_normal_eV": 4.27, "binding_that_remains_eV": 1.19, "spare_eV": 2.99, "gained_by_changes_of_spin_state_eV": 0.02, "drift_of_the_total_energy_%_of_the_kick": 1.6}, {"kick_eV": 17.79, "outcome": "HfCl₃ leaves", "after_fs": 147, "steps_calculated": 56, "highest_rise_of_its_centre_with_any_ligands_still_near_it_Å": 3.79, "kinetic_energy_along_the_normal_eV": 9.28, "binding_that_remains_eV": 0.51, "spare_eV": 8.66, "gained_by_changes_of_spin_state_eV": 0.01, "drift_of_the_total_energy_%_of_the_kick": 0.8}, {"kick_eV": 29.65, "outcome": "HfCl₃ leaves", "after_fs": 102, "steps_calculated": 59, "highest_rise_of_its_centre_with_any_ligands_still_near_it_Å": 3.53, "kinetic_energy_along_the_normal_eV": 17.33, "binding_that_remains_eV": 1.38, "spare_eV": 15.86, "gained_by_changes_of_spin_state_eV": 0.02, "drift_of_the_total_energy_%_of_the_kick": 0.5}], "the_slowest_flight_that_left": {"about": "In r²SCAN, after the kick of 8.036 eV. The rise, the kinetic energy and the pull are along the normal, for the centre of mass of the kicked atoms with any ligands that hung on them, less any that have broken away. Their moment is that within the PAW spheres, which hold only part of it.", "columns": ["fs", "rise_Å", "kinetic_energy_eV", "the_cell's_potential_energy_eV", "pull_back_eV_per_Å", "moment_μB"], "rows": [[29.04, 0.52, 4.46, 1.79, 1.6, 0.0], [59.04, 1.02, 3.66, 4.09, 1.49, 0.0], [92.04, 1.52, 3.05, 4.49, 1.05, 0.0], [128.04, 2.01, 2.6, 4.67, 0.64, 0.13], [167.04, 2.52, 2.37, 4.61, 0.42, 0.18], [206.04, 3.0, 2.16, 4.61, 0.41, 0.16]], "hardest_pull_eV_per_Å": 1.66, "at_a_rise_of_Å": 0.58, "as_HfCl₃_comes_clear": {"angle_from_the_normal_deg": 10, "kinetic_energy_of_its_sideways_motion_eV": 0.06, "kinetic_energy_of_its_rotation_and_vibration_eV": 0.48, "kinetic_energy_of_the_slab_eV": 0.21, "largest_move_of_an_atom_of_the_slab_Å": 0.67}}, "least_energy_of_a_particle_that_could_give_the_kick": {"about": "By the kinematics of one elastic head-on collision, from the r²SCAN threshold. They hold only for one direct hit from behind the atom, as by an electron that has crossed a thin foil, and aren't thresholds for a plasma's ions.", "an_ion_eV": {"He": 91.2, "Ne": 21.4, "Ar": 13.1, "Kr": 9.0, "Xe": 8.01}, "an_electron_keV": 444.0}, "tests_of_the_method": {"The frozen removal energy in r²SCAN on a shifted 2×2 mesh": {"eV": 20.98, "difference_eV": 0.02, "difference_%": 0.1}, "The frozen removal energy in r²SCAN with harder or semicore PAW files at 600 eV": {"eV": 21.02, "difference_eV": 0.06, "difference_%": 0.3}}, "structure": {"about": "In Å, with atoms counted from 0.", "cell": [[11.87, 0.0, 0.0], [-4.945, 11.033, 0.0], [0.0, 0.0, 27.2]], "symbols": ["O", "O", "O", "O", "O", "O", "O", "O", "O", "Hf", "Hf", "Hf", "O", "O", "O", "Hf", "Hf", "Hf", "Hf", "Hf", "Hf", "O", "O", "O", "Hf", "Hf", "Hf", "O", "O", "O", "O", "O", "O", "O", "O", "O", "O", "O", "O", "O", "O", "O", "O", "O", "O", "Hf", "Hf", "Hf", "O", "O", "O", "Hf", "Hf", "Hf", "Hf", "Hf", "Hf", "O", "O", "O", "Hf", "Hf", "Hf", "O", "O", "O", "O", "O", "O", "O", "O", "O", "O", "O", "O", "O", "O", "O", "O", "O", "Hf", "Hf", "Hf", "O", "O", "Hf", "Hf", "Hf", "Hf", "Hf", "Hf", "O", "Hf", "Hf", "Hf", "O", "O", "O", "O", "Cl", "Cl", "Cl", "Cl", "Cl", "Cl", "Cl", "Cl", "Cl", "Cl", "Cl", "Cl", "Cl", "Cl", "Cl", "Cl", "Cl", "Cl"], "positions": [[-3.286, 10.529, 2.0], [2.319, 6.852, 2.0], [7.924, 3.174, 2.0], [4.985, 4.093, 2.448], [10.59, 0.416, 2.448], [-0.62, 7.771, 2.448], [4.385, 0.5, 2.553], [5.045, 7.855, 2.553], [-1.22, 4.177, 2.553], [-1.768, 9.662, 2.904], [3.837, 5.984, 2.904], [9.442, 2.306, 2.904], [2.559, 4.306, 2.949], [8.164, 0.628, 2.949], [-3.046, 7.983, 2.949], [3.79, 2.556, 3.16], [4.451, 9.911, 3.16], [-1.815, 6.234, 3.16], [0.645, 3.773, 3.445], [6.25, 0.095, 3.445], [6.91, 7.45, 3.445], [1.771, 1.988, 3.136], [2.431, 9.343, 3.136], [8.036, 5.665, 3.136], [0.579, 0.316, 3.425], [1.239, 7.671, 3.425], [6.844, 3.994, 3.425], [5.826, 2.098, 3.943], [6.486, 9.454, 3.943], [0.221, 5.776, 3.943], [0.09, 9.564, 4.154], [5.695, 5.886, 4.154], [-0.571, 2.208, 4.154], [-2.697, 10.416, 4.492], [2.908, 6.738, 4.492], [8.513, 3.06, 4.492], [3.715, 2.874, 5.144], [4.395, 10.249, 5.119], [-1.874, 6.585, 5.083], [1.067, 3.793, 5.51], [6.632, 0.168, 5.491], [7.256, 7.542, 5.506], [0.236, 0.294, 5.683], [0.917, 7.637, 5.762], [6.483, 3.965, 5.735], [5.48, 2.054, 6.039], [6.143, 9.375, 6.021], [-0.153, 5.71, 6.077], [4.226, 0.44, 6.25], [4.853, 7.79, 6.292], [-1.38, 4.066, 6.108], [0.375, 9.619, 6.269], [5.994, 5.954, 6.303], [-0.291, 2.248, 6.203], [-2.663, 10.87, 6.456], [2.915, 7.158, 6.467], [8.543, 3.573, 6.463], [-1.532, 9.069, 6.574], [4.016, 5.361, 6.549], [9.667, 1.71, 6.587], [2.799, 3.753, 6.777], [8.41, 0.133, 6.713], [-2.722, 7.399, 6.781], [1.693, 1.794, 7.162], [2.444, 9.217, 7.064], [8.033, 5.547, 6.992], [1.623, 5.547, 7.343], [7.215, 1.915, 7.23], [-3.96, 9.349, 7.196], [4.514, 2.905, 7.654], [5.163, 10.293, 7.583], [-1.17, 6.461, 7.514], [0.449, 10.105, 8.373], [6.024, 6.305, 8.36], [-2.307, 10.836, 8.649], [3.073, 7.294, 8.643], [8.648, 3.639, 8.516], [2.417, 3.614, 8.907], [8.101, 0.1, 8.823], [-3.312, 7.403, 8.802], [1.561, 1.621, 9.295], [2.196, 9.17, 9.132], [7.838, 5.431, 9.192], [0.196, 0.13, 9.372], [6.489, 3.864, 9.704], [2.105, 5.574, 9.426], [7.544, 2.146, 9.288], [-3.748, 9.279, 9.239], [4.513, 3.291, 9.727], [5.168, 10.563, 9.605], [2.768, 5.267, 13.654], [6.246, 8.775, 9.481], [-0.55, 11.004, 9.843], [4.923, 7.212, 9.822], [1.066, -0.251, 13.554], [4.035, 5.286, 9.781], [3.326, 1.638, 10.227], [3.93, 9.086, 10.116], [0.758, 12.521, 9.734], [6.629, 6.429, 11.371], [-0.426, 3.059, 8.761], [-0.9, -1.034, 12.162], [0.428, 7.431, 9.753], [2.765, -1.626, 11.214], [1.167, 6.78, 14.386], [9.25, 1.584, 11.008], [3.298, 0.364, 13.858], [1.183, 10.083, 11.378], [3.307, 7.113, 11.886], [1.984, 3.47, 14.864], [0.877, 1.65, 11.827], [1.281, -2.435, 14.287], [4.586, 5.938, 14.902], [1.126, 4.761, 11.533], [4.367, 3.639, 12.28], [9.53, 5.269, 10.864], [-0.093, 0.702, 15.271]], "held_atoms": [0, 1, 2, 3, 4, 5, 6, 7, 8, 9, 10, 11, 12, 13, 14, 15, 16, 17, 18, 19, 20, 21, 22, 23, 24, 25, 26, 27, 28, 29, 30, 31, 32, 33, 34, 35], "kicked_atoms": [90], "direction_of_the_kick": [0, 0, 1], "moves_of_over_0.2_Å_by_the_end_of_the_trial_at_8.036_eV": {"Hf 90": [0.27, 0.1, 3.43], "Hf 93": [-0.08, -0.01, 0.2], "O 95": [-0.07, -0.04, 0.21], "Cl 103": [-0.12, 0.14, 0.13], "Cl 104": [0.25, 0.24, 2.7], "Cl 106": [-0.2, 0.06, 0.49], "Cl 108": [0.05, -0.08, 0.2], "Cl 109": [0.55, -0.04, 3.45], "Cl 112": [0.45, 0.19, 3.55], "Cl 113": [-0.2, 0.07, -0.11], "Cl 114": [0.44, -0.49, 0.16]}}, "notes_on_the_results": {"doubts": ["At 7.62 eV, HfCl₃ came clear with no moment, though it has an odd number of electrons when neutral. So it's probably an ion there, and the binding that remains, 2.07 eV (27% of the kick), includes the cost of making it neutral. As an ion, it may leave after a weaker kick."]}, "run_times": ["r²SCAN relaxation in VASP (117 atoms): 664 s on 32 vCPUs (AMD EPYC).", "single point in VASP (r²SCAN), 12 runs (113 to 117 atoms): 131 to 6,361 s each on 32 vCPUs (AMD EPYC, Intel Xeon).", "single points of a free atom or molecule in VASP, in several spin states (r²SCAN), 8 runs (1 to 4 atoms): 138 to 1,190 s each on 16 vCPUs (AMD EPYC, Intel Xeon).", "a leg of a r²SCAN trajectory in VASP, 22 runs (117 atoms): 2,255 to 5,950 s each on 32 vCPUs (AMD EPYC, Intel Xeon).", "single points in VASP (r²SCAN, r²SCAN+rVV10, PBEsol, RPBE), 2 runs (116 to 117 atoms): 334 to 1,410 s each on 32 vCPUs (AMD EPYC, Intel Xeon).", "single points of a free atom or molecule in VASP, in several spin states (r²SCAN, r²SCAN+rVV10, PBEsol, RPBE) (1 atoms): 642 s on 16 vCPUs (AMD EPYC).", "r²SCAN single point in VASP, with Bader's charges by critic2 (117 atoms): 214 s on 32 vCPUs (AMD EPYC).", "single points in VASP (r²SCAN, HSE06), 2 runs (116 to 117 atoms): 1,183 to 3,418 s each on 32 vCPUs (AMD EPYC, Intel Xeon).", "single points of a free atom or molecule in VASP, in several spin states (r²SCAN, HSE06) (1 atoms): 798 s on 16 vCPUs (Intel Xeon)."]}